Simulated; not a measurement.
{"formula": "Ru2CrSb", "space_group": "Fm-3m", "property": "optical response and colour of a metal", "method": {"name": "r²SCAN", "program": "dft", "known_error": "In our tests on 21 metals, its reflectance near 633 nm missed the measured one by 4 percentage points in the median, but by 19 to 28 in copper, TiN and AuAl₂, and in an earlier test by 38 in VN."}, "notes": ["The spectrum is that of independent particles, without local fields or spin–orbit coupling. The free electrons' damping isn't calculated, but taken as 0.1 eV. The transitions between bands are smeared by 0.1 eV, and their lifetimes, which would smooth peaks and dips, are left out.", "A reflectance is a flat surface's at normal incidence, and the colour is that of its mirror reflection in daylight. They and ε are means over polarisations. The film is free-standing and has that mean ε, and the sunlight is AM1.5G. The sphere is far smaller than the wavelength, and a value for a range is a mean over photon energy. The dip is the lowest clear local minimum from 390 to 750 nm, and its place is only rough.", "These are the figures of the magnetic order that is given, and can change much with that order. The plasma energy and colour can be far off if the moments are false. Its magnetic order, with its orbitals, has less symmetry than the structure, and so adds to any difference between polarisations. Domains, or warmth, would average that part out.", "The lowest plasmon is taken as the first energy at which ε₁ rises through zero with an ε₂ under 2, or under 5 if that zero is sharp. The strongest peak of energy loss can lie far higher. Over 8 eV ε₁ often grazes zero, so the plasmon can be many eV wide, and another zero could have counted. Its energy hasn't been tested against measurement.", "The remaining notes are on the crystal's structure and ground state.", "r²SCAN puts the magnetic metals Cr, Fe and Co too low in energy beside many of their compounds, so one that has been made can seem unstable, most of all where that element is among its competing phases.", "r²SCAN can give a metal moments that are too large, or that the real one lacks, and can choose the wrong order."], "caution": "The crystal's structure or ground state is in some doubt; see the notes after the results.", "structure": {"cell": {"a": 6.208}, "sites": [["Ru", "8c", 0.25, 0.25, 0.25], ["Cr", "4a", 0, 0, 0], ["Sb", "4b", 0.5, 0.5, 0.5]], "relaxed_in": "r²SCAN", "starting_structure": "a calculated one from the Alexandria database"}, "values": {"unscreened_plasma_energy_of_free_electrons_eV": 2.66, "polarisation_of_plasmon_and_onset": "in the direction in which the crystal conducts best", "lowest_plasmon_eV": 9.11, "interband_onset_eV": null, "reflectance_percent": {"450 nm": 54, "550 nm": 55, "633 nm": 54, "650 nm": 53}, "permittivity_at_633_nm": {"ε1": 19, "ε2": 27}, "dip_in_reflectance": {"wavelength_nm": 400, "reflectance_percent": 47}, "interband_ε2": {"0.5 eV": 18, "0.75 eV": 17, "1 eV": 18, "1.25 eV": 18, "1.5 eV": 20, "2 eV": 28, "3 eV": 18, "5 eV": 10}, "colour_CIELAB": {"L*": 78, "a*": 1, "b*": 1, "C*": 1}, "sunlight_absorbed_by_an_opaque_piece_percent": 48, "daylight_through_a_10_nm_film_percent": 16, "width_of_hyperbolic_range_eV": null, "absorption_of_a_small_sphere_in_water_um2_per_um3": {"400 to 700 nm": 9.1, "700 to 1350 nm": 3.3}, "mean_interband_ε2_from_800_to_2500_nm": 18}, "ground_state": {"method": "r²SCAN", "program": "dft", "energy_above_hull_meV_per_atom": 4, "magnetic_order": "antiferromagnetic"}, "notes_on_the_results": {"notes": ["The free electrons' plasma energy is 2.66 eV (3.1 at 36° from c, 3.1 at 40° from a and 1.3 at 55° from c). The plasmon is given for light polarised in the direction in which the crystal conducts best. That polarisation's ε₁ first rises through zero at 0.67 eV, but with an ε₂ of 25 that is too damped to count as a plasmon. The lowest zero that is sharp, or has little loss, is the plasmon at 9.11 eV.", "Up to 8 eV, the mean ε₂ of the transitions between bands has a local peak of 28 at 2.1 eV. For light polarised in the direction in which the crystal conducts best, the ε₂ of the transitions between bands is already over 1 at 0.3 eV, the lowest energy that is looked at, so no onset is given. A clear window, in which it stays under 1 just above the plasmon, is looked for only where the plasmon lies under 5 eV.", "At 633 nm, depending on the polarisation, the reflectance runs from 53 to 56%, a contrast of 3 points.", "The absorption of a small sphere of it in water has no strong, clear peak between 0.5 and 5 eV, but rises to 46 μm² per μm³ by 5 eV. The sphere's plasmon needs ε₁ near −3.5 and a small ε₂.", "From 0.31 eV to 0.42 eV the crystal is hyperbolic: ε₁ is negative for one polarisation and positive for another, and in both larger in size than ε₂. The loss matters least at 0.36 eV, where ε is −65 + 57i at 35° from a and 19 + 11i at 55° from c. Its lower end is set by the positive ε₁, and just beyond it ε is 13 + 15i at 55° from c. Its upper end is set by the negative ε₁, and just beyond it ε is −37 + 38i at 45° from b.", "The order of its spins splits polarisations that the structure makes alike, so its contrast between polarisations and any hyperbolic range may owe something to that order, and aren't given as values.", "The remaining notes are on the crystal's structure and ground state.", "In its magnetic order, a distortion strains the crystal by up to 0.2% and shifts atoms by up to 0.03 Å, which is averaged out in the structure that is given."]}, "run_times": {"this_property": ["r²SCAN single point with independent-particle optics (8 atoms, 864 k-points, 129 bands, k·p interpolation between the k-points, spin-polarised): 52 s on 16 vCPUs (AMD EPYC)."]}}